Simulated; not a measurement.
{"formula": "CaIr(BO3)2", "space_group": "R-3", "property": "Bader charges", "method": {"name": "r²SCAN, with Bader's analysis of the density", "program": "our DFT code", "known_error": "In our tests on over 100 crystals, our DFT code's and VASP's mean charges of an element differed by 0.01 e in the median, and by about 0.3 e at most, in perchlorates, where our DFT code's match a calculation with all the electrons."}, "notes": ["A Bader charge is not an oxidation state: in a salt it's usually smaller, and in an alloy it also counts how the atoms share the space.", "Our own script averages the atoms' charges, and gives any maximum of the density on a bond between two like atoms of a non-metal or metalloid to those atoms.", "The values leave out spin–orbit coupling.", "The remaining notes are on the crystal's structure and ground state.", "With spin–orbit coupling a gap in r²SCAN is usually too narrow, so it needn't be nearer the real one than the gap without.", "The magnetic orders were compared without spin–orbit coupling, which is strong on Ir, and can change which is lowest.", "r²SCAN can choose the wrong magnetic order, or give one to a crystal that really has none."], "caution": "The crystal's structure or ground state is in some doubt; see the notes after the results.", "structure": {"cell": {"a": 4.81, "c": 15.864}, "sites": [["Ca", "3a", 0, 0, 0], ["Ir", "3b", 0, 0, 0.5], ["B", "6c", 0, 0, 0.2363], ["O", "18f", 0.0273, 0.2987, 0.2397]], "relaxed_in": "r²SCAN", "starting_structure": "a calculated one from the Open Quantum Materials Database"}, "values": {"mean_charges_e": {"Ca": 1.66, "Ir": 1.9, "B": 2.41, "O": -1.4}, "mean_basin_volumes_Å3": {"Ca": 11.7, "Ir": 12.1, "B": 1.6, "O": 13.2}}, "ground_state": {"method": "r²SCAN", "program": "our DFT code", "energy_above_hull_meV_per_atom": 91, "magnetic_order": "antiferromagnetic"}, "notes_on_the_results": {"notes": ["The remaining notes are on the crystal's structure and ground state.", "Without a U, the gap in r²SCAN of a compound with moments on an open d shell can be several times too narrow.", "Spin–orbit coupling takes the ground state's largest spin moment from 0.48 to 0.29 μB."]}, "run_times": {"this_property": ["Our DFT code, r²SCAN single point with Bader charges (20 atoms, 400 k-points, spin-polarised): 69 s on 16 vCPUs (AMD EPYC)."]}}